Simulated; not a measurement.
{"defect": "interstitial H", "place": "7.0 Å into the InP from interface 1, the (001) interface of In₀.₅Ga₀.₅As under InP", "stack": "In₀.₅Ga₀.₅As on InP(001)", "series": ["interstitial H in a stack of In₀.₅Ga₀.₅As on InP(001), by its depth at interface 1, the (001) interface of In₀.₅Ga₀.₅As under InP"], "model": "The clean cell has 192 atoms and is 11.8 × 11.8 Å in the plane. It repeats 19 Å of In₀.₅Ga₀.₅As and 16 Å of InP, with no vacuum. The cell is a coherent (001) superlattice of 19 Å of In₀.₅Ga₀.₅As and 16 Å of InP, with InP's r²SCAN lattice constant in the plane (a = 5.907 Å). The In₀.₅Ga₀.₅As is stretched by 0.3%. An alloy is ordered, so that each site's four neighbours have their sublattice's mean composition, and its band edges differ somewhat from a random one's. Both interfaces have In–As bonds. It was built from the ideal lattices, and r²SCAN relaxed its atoms and its period.", "method": "Plane-wave PAW DFT in our DFT code, with waves that fade out about a cutoff of 510 eV and end at 561, the one k-point (¼, ¼, ¼) and 0.01 eV of Gaussian smearing. The meta-GGA r²SCAN and the screened hybrid HSE06 each relaxed all the atoms, at a fixed lattice. The learned potential PET-MAD, which knows no charge, relaxed 78 starts near this site and proposed 32 forms. Rough neutral single points, and then the relaxed states' orbitals, suggested which charges could be stable with the Fermi level between about -0.5 and 1.2 eV on HSE06's scale below. No charge past ±4 was tried, nor past ±2 in a cell that differs from the clean one only by an O atom or an added H. r²SCAN relaxed the likeliest forms, and some that were built by rule, with the charge +1, 0 or −1. In each charge that it held, it also relaxed any new form among the lowest two that another learned potential found from those forms and 32 or more distortions. That search had two rounds, whose starts and forms are counted together, repeats included. The second had more and other distortions, and handed up to twice as many forms to r²SCAN. HSE06 relaxed the lowest of them and further starts, with the charge +1, 0 or −1. Each charge's lowest state was then solved again, in every functional, with a free spin and a search for lower electronic states. A charge counts only if it stays at the defect. Its periodic images are removed by this study's own solution of Komsa and Pasquarello's model, with a Gaussian charge and a fitted dipole between layers of calculated permittivity, lined up at the far atoms. As a check, HSE06 relaxed each state again in a cell of twice the area, without that search. A layer's band edges are calculated apart, in the same functional on a k-mesh, and lined up by the potential at its inner atoms. They are the bulk material's, and lack a thin layer's confinement, though a monolayer's are those of the lone sheet. A crystal's have r²SCAN's shift from spin–orbit coupling, which nothing else has, and a glass's lie in the tails of its bands. No energy has vibrations or temperature.", "known_errors": "Against 10 measured levels of dangling bonds at Si and SiC under SiO₂, HSE06 was 0.58 eV off on average (28% of the gap). That failed our check, as it did no better between like cases than predicting no change. On Si its +1/0 levels were on average 0.31 eV too low (28%), and its 0/−1 levels 0.13 eV too high (12%). On SiC those of a C adatom over a second-layer C, which may not be the measured centre, were 2.01 eV too high (62%). Against 46 measured levels of main-group defects in bulk crystals, placed in the middle of such stacks' channels, HSE06 gave a value for 43, and was 0.13 eV off on average (7% of the gap). That missed our marks, but beat predicting no change between like cases. Against 24 measured levels of transition metals placed likewise, HSE06 was 0.18 eV off on average (13% of the gap). That passed our check. Against 7 measured valence offsets of heterojunctions, HSE06 was 0.12 eV off on average (23% of their size). That missed our marks, but beat predicting no change between like cases. HSE06's isotropic hyperfine couplings were a median of 22% from 9 measured ones. That missed our marks, but beat predicting no change between like cases. This stack's HSE06 barrier for holes from In₀.₅Ga₀.₅As into InP, as a mean over its interfaces, is 0.11 eV (33%) over the median of 3 laboratories' measurements. A 4×4 k-mesh moved r²SCAN's formation energies of seven defects by up to 0.03 eV (about 1%) in a stack on Si that is 12 Å wide, and a Si vacancy's by 0.18 eV (about 5%) in one of 11 Å. The search for forms had one round unless the method says two, and it can miss a lower one, above all in a glass. After one round, a harder search put some charge over 0.1 eV lower in r²SCAN in 18 of 70 random defects, by 0.55 eV on average (19% of those formation energies) and up to 1.3. After two, a third round did so in 8 of 50 others, by 0.47 eV on average (23% of those formation energies) and up to 1.0. A state with fewer than two unpaired electrons had our DFT code's light search for lower electronic states, and its standard one lowered none of 180 such states. In 139 defects, VASP's r²SCAN levels on the same structures differed by 0.02 eV on average (0.8% of the first layer's HSE06 gap).", "notes": ["In charge +1 it lies 7.6 Å into the InP from interface 2, the (001) interface of InP under In₀.₅Ga₀.₅As.", "In charge −1 it lies 8.1 Å into the InP from interface 2, the (001) interface of InP under In₀.₅Ga₀.₅As.", "At a level outside the gap of In₀.₅Ga₀.₅As, one of the two charges would in time give its carrier to those bands. It stays at the defect here, since this thin cell's gap is wider or its own atoms hold it."], "conventions": "Edges, levels and orbitals count from each functional's own valence edge of In₀.₅Ga₀.₅As, where that layer comes nearest to the defect. A formation energy has the Fermi level there, and exchanges atoms with H₂ molecules. Atoms keep their numbers in the clean stack. The near atoms' places count from the defect's centre, with z across the layers. Each is at its periodic image nearest that, so a bond may cross the cell's edge. An IAO charge is an atom's charge in our DFT code's intrinsic atomic orbitals. A distortion includes any shift of whole layers against each other, which so small a cell can exaggerate.", "band_edges_eV": {"HSE06": {"In₀.₅Ga₀.₅As": {"valence": 0.0, "conduction": 0.51}, "InP": {"valence": -0.46, "conduction": 0.86}}, "HISS": {"In₀.₅Ga₀.₅As": {"valence": 0.0, "conduction": 0.83}, "InP": {"valence": -0.5, "conduction": 1.2}}, "TASK": {"In₀.₅Ga₀.₅As": {"valence": 0.0, "conduction": 0.82}, "InP": {"valence": -0.47, "conduction": 1.32}}, "r²SCAN": {"In₀.₅Ga₀.₅As": {"valence": 0.0, "conduction": 0.19}, "InP": {"valence": -0.42, "conduction": 0.58}}, "G₀W₀ from HSE06, in the bulk crystal, on HSE06's scale, with no like correction to the defect's levels": {"known_error": "G₀W₀'s edges aren't shown to be better than the hybrids'. It has no vertex terms or vibrations, its gap of Si is 1.41 eV, or 26% over the 1.12 measured at room temperature, and a start from r²SCAN made seven crystals' gaps 6 to 15% narrower.", "In₀.₅Ga₀.₅As": {"valence": -0.54, "conduction": 0.13}, "InP": {"valence": -1.03, "conduction": 0.44}}}, "lowest held charges as the Fermi level rises through the gap of In₀.₅Ga₀.₅As": {"HSE06": ["+1"], "HISS": ["+1"], "TASK": ["+1", "−1"], "r²SCAN": ["+1"]}, "charge_transition_levels": [{"charges": "+1/0", "eV": {"HSE06": 1.15, "HISS": 1.39, "TASK": 1.12, "r²SCAN": 0.88}, "against In₀.₅Ga₀.₅As": {"over the conduction edge": ["HSE06", "HISS", "TASK", "r²SCAN"]}, "in_HSE06": {"both_charges_can_be_the_lowest": false, "mass_weighted_distortion_angstrom_root_u": 7.8, "note": "The two charges differ in their bonds, so the distortion and any relaxation energy include that rebonding, which may have a barrier.", "from the edges of In₀.₅Ga₀.₅As, eV": {"over_valence": 1.15, "under_conduction": -0.64}, "from the edges of InP, eV": {"over_valence": 1.61, "under_conduction": -0.29}, "at the fixed atoms of charge 0": {"vertical_level_eV": 0.43, "relaxation_energy_eV": 0.72}, "eV in a cell of twice the area": 1.15}}, {"charges": "+1/−1", "eV": {"HSE06": 0.84, "HISS": 1.04, "TASK": 0.75, "r²SCAN": 0.59}, "against In₀.₅Ga₀.₅As": {"over the conduction edge": ["HSE06", "HISS", "r²SCAN"], "in the gap": ["TASK"]}, "in_HSE06": {"both_charges_can_be_the_lowest": true, "mass_weighted_distortion_angstrom_root_u": 11.5, "note": "The two charges differ in their bonds, so the distortion and any relaxation energy include that rebonding, which may have a barrier.", "from the edges of In₀.₅Ga₀.₅As, eV": {"over_valence": 0.84, "under_conduction": -0.32}, "from the edges of InP, eV": {"over_valence": 1.3, "under_conduction": 0.02}, "eV in a cell of twice the area": 0.83}}, {"charges": "0/−1", "eV": {"HSE06": 0.52, "HISS": 0.69, "TASK": 0.38, "r²SCAN": 0.3}, "against In₀.₅Ga₀.₅As": {"over the conduction edge": ["HSE06", "r²SCAN"], "in the gap": ["HISS", "TASK"]}, "in_HSE06": {"both_charges_can_be_the_lowest": false, "mass_weighted_distortion_angstrom_root_u": 8.3, "note": "The two charges differ in their bonds, so the distortion and any relaxation energy include that rebonding, which may have a barrier.", "from the edges of In₀.₅Ga₀.₅As, eV": {"over_valence": 0.52, "under_conduction": -0.01}, "from the edges of InP, eV": {"over_valence": 0.99, "under_conduction": 0.34}, "at the fixed atoms of charge 0": {"vertical_level_eV": 1.39, "relaxation_energy_eV": 0.87}, "eV in a cell of twice the area": 0.52}}], "U = E(q+1) + E(q−1) − 2E(q), in eV, by q": {"0": {"HSE06": -0.63, "HISS": -0.7, "TASK": -0.73, "r²SCAN": -0.58}}, "charge_states": [{"charge": "+1", "formation_energy_eV": {"HSE06": 0.58, "HISS": 0.42, "r²SCAN": 0.79}, "in_HSE06": {"net_spin_moment_mu_B": 0, "atoms": [{"atom": "H193", "bonds_angstrom": {"P146": 1.417}, "iao_charge": -0.04}, {"atom": "P146", "bonds_angstrom": {"H193": 1.417, "In154": 2.574, "In138": 2.575, "In142": 2.576}, "bond_angles_degrees": [101.3, 101.6, 103.4, 115.6, 115.6, 115.9], "iao_charge": -0.12, "iao_charge_in_the_clean_stack": -0.32}, {"atom": "In158", "bonds_angstrom": {"P161": 2.492, "P166": 2.493, "P149": 2.496}, "bond_angles_degrees": [118.5, 118.6, 119.7], "iao_charge": 0.43, "iao_charge_in_the_clean_stack": 0.32}], "new_bonds_angstrom": {"P146–H193": 1.42}, "broken_bonds_angstrom": {"P146–In158": 3.59}, "largest_move_of_a_host_atom_angstrom": {"within 5 Å": 0.65, "beyond": 0.1}, "included_correction_for_periodic_images_eV": 0.03, "near_atoms_angstrom": {"H193": [-0.54, 0.55, 1.67], "P146": [-1.38, 1.38, 0.89], "In142": [0.36, 2.73, -0.45], "In138": [-2.73, -0.36, -0.45], "P134": [1.79, 1.15, -1.84], "P129": [-1.16, -1.79, -1.84], "P149": [1.84, -1.84, 1.1], "In158": [0.68, -0.68, 2.99], "In140": [3.29, -0.29, -0.36], "In141": [0.29, -3.29, -0.36], "In126": [0.31, -0.31, -3.34], "P150": [1.8, 4.12, 1.13], "P151": [-4.12, -1.8, 1.13], "In154": [-2.71, 2.71, 2.65], "P166": [1.85, 1.19, 4.14], "P161": [-1.19, -1.87, 4.14], "P136": [-4.16, 1.17, -1.87]}}, "change of HSE06's formation energy in a cell of twice the area, eV": 0.02, "higher_forms_without_the_electronic_search": {"HSE06": [{"eV_higher": 0.05, "net_spin_moment_mu_B": 0, "new_bonds_angstrom": {"P146–H193": 1.42}, "broken_bonds_angstrom": {"In142–P146": 3.58}}], "r²SCAN": [{"eV_higher": 0.05, "net_spin_moment_mu_B": 0, "new_bonds_angstrom": {"In142–H193": 2.13, "P146–H193": 1.42}, "broken_bonds_angstrom": {"In142–P146": 3.56}}, {"eV_higher": 0.25, "net_spin_moment_mu_B": 0, "new_bonds_angstrom": {"P149–H193": 1.42}, "broken_bonds_angstrom": {"P149–In155": 3.19}}, {"eV_higher": 0.31, "net_spin_moment_mu_B": 0, "new_bonds_angstrom": {"P134–H193": 1.43}, "broken_bonds_angstrom": {"In124–P134": 3.14}}]}}, {"charge": "0", "formation_energy_eV": {"HSE06": 1.73, "HISS": 1.8, "r²SCAN": 1.67}, "in_HSE06": {"net_spin_moment_mu_B": 1, "atoms": [{"atom": "H193", "bonds_angstrom": {"P146": 1.455}, "iao_charge": -0.02}, {"atom": "In154", "bonds_angstrom": {"P152": 2.577, "P168": 2.579, "P162": 2.58}, "bond_angles_degrees": [107.9, 108.1, 108.3], "iao_charge": 0.18, "iao_charge_in_the_clean_stack": 0.32}, {"atom": "P146", "bonds_angstrom": {"H193": 1.455, "In138": 2.564, "In142": 2.566, "In158": 2.569}, "bond_angles_degrees": [81.7, 82.8, 82.9, 118.2, 118.3, 118.4], "iao_charge": -0.2, "iao_charge_in_the_clean_stack": -0.32}], "new_bonds_angstrom": {"P146–H193": 1.46}, "broken_bonds_angstrom": {"P146–In154": 3.04}, "largest_move_of_a_host_atom_angstrom": {"within 5 Å": 0.54, "beyond": 0.05}, "hirshfeld_spins": {"In154": 0.34, "P146": 0.1, "H193": 0.07, "P152": 0.07}, "hyperfine_couplings_MHz": [{"atom": "In154", "isotope": "In-115", "isotropic": 3614.8, "principal_values": [3505.4, 3506.8, 3832.0]}, {"atom": "P146", "isotope": "P-31", "isotropic": 323.4, "principal_values": [291.9, 339.0, 339.2]}, {"atom": "H193", "isotope": "H-1", "isotropic": 220.7, "principal_values": [220.0, 220.3, 221.9]}, {"atom": "P152", "isotope": "P-31", "isotropic": 170.0, "principal_values": [148.3, 151.2, 210.5]}], "localised_orbitals": [{"eV": 0.48, "spin": "up", "filling": 1.0, "share_on_the_near_atoms": 0.57, "largest_shares": {"In154": 0.3, "P146": 0.1, "H193": 0.09, "P152": 0.07}}], "included_correction_for_periodic_images_eV": 0.0, "near_atoms_angstrom": {"H193": [0.0, 0.0, 0.0], "P146": [-0.85, 0.85, 0.82], "In158": [0.38, -0.39, 2.71], "In142": [0.38, 2.73, -0.41], "In138": [-2.73, -0.38, -0.41], "P149": [1.82, -1.82, 1.14], "P134": [1.82, 1.17, -1.86], "P129": [-1.18, -1.82, -1.85], "In140": [3.26, -0.31, -0.34], "In141": [0.31, -3.26, -0.34], "In126": [0.31, -0.31, -3.3], "In154": [-2.61, 2.6, 2.57], "P166": [1.8, 1.19, 4.11], "P161": [-1.18, -1.81, 4.12], "P150": [1.8, 4.14, 1.15], "P151": [-4.14, -1.8, 1.15], "P136": [-4.15, 1.17, -1.83], "P162": [-1.16, 4.11, 4.09], "P168": [-4.13, 1.17, 4.09], "P152": [-4.12, 4.12, 1.13]}}, "change of HSE06's formation energy in a cell of twice the area, eV": 0.02, "higher_forms_without_the_electronic_search": {"HSE06": [{"eV_higher": 0.17, "net_spin_moment_mu_B": 1, "new_bonds_angstrom": {"P146–H193": 1.49, "In158–H193": 2.0}, "broken_bonds_angstrom": {"P146–In158": 3.49}}], "r²SCAN": [{"eV_higher": 0.16, "net_spin_moment_mu_B": 1, "new_bonds_angstrom": {"P146–H193": 1.5, "In158–H193": 2.0}, "broken_bonds_angstrom": {"P146–In158": 3.49}}, {"eV_higher": 0.25, "net_spin_moment_mu_B": 1, "new_bonds_angstrom": {"In142–H193": 1.99, "P146–H193": 1.51}, "broken_bonds_angstrom": {"In142–P146": 3.49}}, {"eV_higher": 0.44, "net_spin_moment_mu_B": 1}]}}, {"charge": "−1", "formation_energy_eV": {"HSE06": 2.25, "HISS": 2.49, "r²SCAN": 1.97}, "in_HSE06": {"net_spin_moment_mu_B": 0, "atoms": [{"atom": "H193", "bonds_angstrom": {"In158": 2.023}, "iao_charge": -0.27}], "new_bonds_angstrom": {"In158–H193": 2.02}, "largest_move_of_a_host_atom_angstrom": {"within 5 Å": 0.41, "beyond": 0.08}, "localised_orbitals": [{"eV": -0.33, "spin": "both", "filling": 1.0, "share_on_the_near_atoms": 0.72, "largest_shares": {"H193": 0.28, "P161": 0.07, "P146": 0.06, "P149": 0.06}}], "included_correction_for_periodic_images_eV": 0.04, "near_atoms_angstrom": {"P146": [-1.28, 1.18, 1.11], "H193": [1.71, 1.08, 1.18], "In158": [0.55, -0.08, 2.37], "In142": [0.37, 2.55, -0.25], "In138": [-2.69, -0.33, -0.35], "P129": [-1.16, -1.79, -1.81], "P134": [1.78, 1.14, -1.86], "P149": [1.81, -1.91, 1.11], "In140": [3.19, -0.27, -0.26], "In126": [0.3, -0.33, -3.32], "In141": [0.3, -3.32, -0.35], "P161": [-1.04, -1.69, 3.97], "In154": [-2.69, 2.65, 2.62], "P151": [-4.12, -1.82, 1.14], "P150": [1.79, 4.15, 1.14], "P136": [-4.14, 1.15, -1.84], "P166": [1.81, 1.19, 4.19]}}, "change of HSE06's formation energy in a cell of twice the area, eV": 0.01, "higher_forms_without_the_electronic_search": {"r²SCAN": [{"eV_higher": 0.56, "net_spin_moment_mu_B": 0, "new_bonds_angstrom": {"P146–H193": 1.47}, "broken_bonds_angstrom": {"P146–In154": 2.96}}]}}], "agreement_of_the_functionals": {"formation_energies_of_one_sign": "3 of 3"}, "run_times": ["r²SCAN relaxation in our DFT code, 12 runs (192 to 193 atoms): 85 to 1,074 s each on 16 vCPUs (AMD EPYC, Intel Xeon).", "search of the defect's forms with the learned potential PET-MAD, 2 runs (193 atoms): 215 to 249 s each on 16 vCPUs (AMD EPYC).", "r²SCAN single point with a search for lower states in our DFT code, 4 runs (192 to 193 atoms): 127 to 404 s each on 32 vCPUs (AMD EPYC, Intel Xeon).", "r²SCAN rough single points on the proposed forms in our DFT code, 5 runs (193 atoms): 185 to 311 s each on 16 vCPUs (AMD EPYC, AMD EPYC 9755, Intel Xeon).", "r²SCAN relaxation in our DFT code, 6 runs (193 atoms): 172 to 840 s each on 32 vCPUs (AMD EPYC, Intel Xeon).", "relaxations with a learned potential, and not DFT, 6 runs (193 atoms): 3 to 10 s each on one shared H100.", "HSE06 relaxation in our DFT code, 6 runs (192 to 193 atoms): 232 to 1,774 s each on 32 vCPUs (AMD EPYC, AMD EPYC 9755, Intel Xeon).", "HSE06 single point with a search for lower states in our DFT code (192 atoms): 58 s on one H200.", "HSE06 single point with a search for lower states in our DFT code, 5 runs (193 atoms): 59 to 65 s each on one H100.", "HISS single point with a search for lower states in our DFT code, 4 runs (192 to 193 atoms): 74 to 94 s each on one H100.", "TASK single point with a search for lower states in our DFT code, 4 runs (192 to 193 atoms): 143 to 278 s each on 32 vCPUs (AMD EPYC, Intel Xeon).", "HSE06 relaxation in our DFT code, 4 runs (384 to 385 atoms): 56 to 140 s each on one H100."]}